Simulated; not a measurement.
{"step": "HCHO* → HCO* + H*", "face": "δ-Ni₂Si(100)", "about": "Part of a network of reactions for the thermal atomic layer deposition of Ni2Si on itself. The slab was cut from the crystal at rev-vdW-DF2's lattice (a = 5.016, b = 3.715, c = 7.040 Å), and is 6.9 Å thick, with its lowest 44% of atoms held and Ni outermost. In rev-vdW-DF2 it had the lowest surface energy, by only 1 to 3%, of 57 endings of 9 low-index faces that aren't polar, each in its smallest cell, at chemical potentials midway between those of the film's equilibria with its two neighbouring solids. In rev-vdW-DF2's tests of this slab with Cl, CO and an adatom, a finer k-mesh than the energies' moved an energy of adsorption by up to 0.007 eV (0.5%), a wider cell (where the site was the same) by 0.009 eV (0.7%), and more held layers by 0.07 eV (5.0%), where the percentages are of those energies' mean size. The film is taken to be this form of the crystal, though it may grow in another, or be amorphous.", "method": "Plane-wave PAW DFT in our DFT code. rev-vdW-DF2 made the structures and vibrations, from starts that learned potentials proposed, and r²SCAN+rVV10, optB88-vdW and RPBE are single points on those structures. optB88-vdW is close kin to rev-vdW-DF2, so their agreement shows little, and RPBE has no dispersion, so it binds large fragments too weakly. A star marks what is adsorbed. Each fragment is alone in its cell on a clean face, where a film that grows is crowded and rough. Energies are electronic, with no zero-point energy unless they say so. The slab is Ni48Si24, with its lowest 32 atoms held, in a cell of 1.05 nm² by 22.5 Å, with a dipole correction. Its k-mesh is 2×2 shifted for structures and 3×3 for energies, which are extrapolated from a Gaussian smearing of 0.2 eV. Each energy had a search for lower electronic states. rev-vdW-DF2's also tested for a magnet, and the other methods have spin only where it found one. Wavenumbers are with the slab held still, so by the reduced mass the stretch of a bond to one of its atoms is too low, by up to about half where that atom is much the lighter. Reactants and products are each at their lowest found, and apart, from runs that aren't among those timed here. Free molecules and solids were relaxed in rev-vdW-DF2 too, in cells and meshes of their own, and each method has one cutoff for them and the slab. Atoms count as bonded within 1.22 times the sum of their covalent radii plus 0.1 Å, and hollows of different stacking aren't told apart.", "search": "The learned potential PET-MAD began 18 scans and 40 guesses with the bonds half made, and refined the lowest, which it also tried at 24 other places. Another learned potential climbed from 32 copies of the lowest tops. DFT tried 2 of the lowest paths, and a lower one may exist. Moves between sites and conformers are taken to be faster than the step. One calculator jumped between all these structures, which is the likely cause of any warning on its trajectory's energy.", "known_errors": ["Against 15 barriers of small molecules on Ru, Rh, Ir and NiAl, derived from measurements (three are those of functionals that match molecular beams, one of them RPBE), the mean absolute error was 0.41 eV (46% of the mean size) in rev-vdW-DF2, 0.50 (55%) in r²SCAN+rVV10, 0.35 (39%) in optB88-vdW and 0.16 (18%) in RPBE. On average rev-vdW-DF2 put the 7 from the gas 0.56 eV (77%) too low, the 5 splittings on the surface 0.29 eV (31%) too low and the 3 recombinations 0.28 eV (22%) too high. In rev-vdW-DF2, 29 differences between them of over 0.2 eV (0.87 on average) were 58% off, and 86% had the right sign. So rev-vdW-DF2 missed our pass mark (0.2 eV and 25%, with differences under 50% off and 85% right in sign). RPBE met it. Trends between faces are barely tested. No measured case had a halogen, a precursor or a large ligand, or was on Mo or a silicide.", "A random 162 steps were searched again on PET-MAD alone, about three times as hard and from another seed. In rev-vdW-DF2 its top was over 0.1 eV lower (about 14% of a typical barrier) in 24, and that much higher in 11. Only 10 of the lower ones were converged saddles that lead to the products, and those were at most 0.5 eV lower.", "As a test of the program alone, VASP made r²SCAN+rVV10 single points on the same structures for 1099 steps of smaller fragments without spin. Its barriers differed from our DFT code's by a mean 0.004 eV (0.6% of their mean size), and by at most 0.03."], "outcome": "The top is a saddle that was converged on DFT's forces, with a negative curvature along its mode. DFT relaxations from its two sides gave the structures before and after it. Those could stop at 0.05 eV/Å, so either may be a shelf and no true minimum.", "top_above_the_reactants_eV": {"rev-vdW-DF2": 0.28, "r²SCAN+rVV10": 0.26, "optB88-vdW": 0.4, "RPBE": 0.28, "range": "0.14 eV, 46% of their mean size (0.14 eV without RPBE)"}, "top_above_the_free_molecule_eV": {"rev-vdW-DF2": -0.8, "r²SCAN+rVV10": -1.04, "optB88-vdW": -0.69, "RPBE": -0.16, "range": "0.88 eV, 131% of their mean size (0.35 eV without RPBE)", "signs": "agree"}, "reaction_energy_eV": {"rev-vdW-DF2": -0.11, "r²SCAN+rVV10": -0.14, "optB88-vdW": -0.01, "RPBE": -0.11, "range": "0.13 eV, of values near zero (0.13 eV without RPBE)", "signs": "too near zero to tell"}, "rates": {"about": "By transition-state theory, at kT/h over the highest in free energy of the top and the two sides, with no tunnelling, diffusion or count of equivalent paths. Where two fragments meet, a constant is per site, and is to be multiplied by both coverages. The adsorbate's atoms vibrate harmonically on a rigid slab, with imaginary modes and those under 50 cm⁻¹ raised to that, which understates the entropy of what is loosely bound.", "°C": [200, 300, 400], "forward": {"rev-vdW-DF2_zero_point_change_to_the_top_eV": -0.13, "rev-vdW-DF2_prefactor_over_the_top_at_300_°C_per_s": "5.4e+12", "log10_rate_constant_per_s": {"rev-vdW-DF2": [11.1, 11.4, 11.7], "r²SCAN+rVV10": [11.3, 11.6, 11.8], "optB88-vdW": [9.8, 10.3, 10.7], "RPBE": [11.1, 11.4, 11.6], "range": [1.5, 1.3, 1.1], "range_without_RPBE": [1.5, 1.3, 1.1]}}, "backward": {"rev-vdW-DF2_zero_point_change_to_the_top_eV": 0.0, "rev-vdW-DF2_prefactor_over_the_top_at_300_°C_per_s": "6.2e+12", "log10_rate_constant_per_s": {"rev-vdW-DF2": [8.6, 9.3, 9.9], "r²SCAN+rVV10": [8.5, 9.3, 9.8], "optB88-vdW": [8.3, 9.1, 9.7], "RPBE": [8.5, 9.3, 9.8], "range": [0.3, 0.2, 0.2], "range_without_RPBE": [0.3, 0.2, 0.2]}}, "from_the_gas": {"about": "Of an ideal gas that is trapped at every collision, and then either leaves or takes this step, on 15 sites a nm².", "collisions_per_site_and_s_at_10_Pa": [15000.0, 13000.0, 12000.0], "log10_chance_per_collision": {"rev-vdW-DF2": [0.0, 0.0, 0.0], "r²SCAN+rVV10": [0.0, 0.0, 0.0], "optB88-vdW": [0.0, 0.0, 0.0], "RPBE": [-1.9, -2.2, -2.4], "range": [1.9, 2.2, 2.4], "range_without_RPBE": [0.0, 0.0, 0.0]}}}, "in_rev-vdW-DF2": {"apart": {"HCHO*": "C to 1 Ni; O to 1 Si", "HCO*": "C to 1 Ni; O to 1 Ni", "H*": "H to 2 Ni"}, "along_the_path": {"before": {"eV_against_the_top_on_the_structures_mesh": -0.12, "parting_C1–H3_Å": 1.2, "bonded": "C to 1 Ni; H to 1 Ni; O to 1 Ni"}, "top": {"eV_against_the_top_on_the_structures_mesh": 0.0, "parting_C1–H3_Å": 1.51, "bonded": "C to 1 Ni; H to 1 Ni; O to 1 Ni"}, "after": {"eV_against_the_top_on_the_structures_mesh": -0.33, "parting_C1–H3_Å": 2.4, "bonded": "C to 1 Ni; H to 2 Ni; O to 1 Ni"}}, "at_the_top": {"bonds_to_the_slab_Å": {"C1–Ni(s)": [1.9], "H3–Ni(s)": [1.56], "O4–Ni(s)": [1.97]}, "own_bonds_Å": {"C1–H2": 1.11, "C1–O4": 1.25}, "bader_charge_e": -0.38, "bader_charges_e": {"C1": 0.69, "H2": 0.07, "H3": -0.06, "O4": -1.08}, "work_function_eV": {"clean": 4.95, "with_it": 4.8}, "d_band_centre_of_the_bonded_atoms_when_clean_eV": -1.33, "largest_move_of_a_slab_atom_Å": 0.45, "wavenumbers_cm-1": "713i 109 252 283 330 503 702 880 1254 1418 1662 2871", "structure_Å": "C1 0.00 0.00 1.65; H2 -0.55 0.15 2.61; H3 0.43 1.35 1.14; O4 0.91 -0.86 1.68; Ni(s) -0.64 0.89 0.10; Ni(s) 1.84 -1.47 0.06"}}, "notes": ["No barrier was sought between the gas and its adsorbed state."], "run_times": ["a search for a fragment's poses with the learned potential PET-MAD (76 atoms): 154 s on 16 vCPUs (AMD EPYC).", "a search for a step's saddles with the learned potential PET-MAD (76 atoms): 678 s on 16 vCPUs (AMD EPYC).", "rev-vdW-DF2 search for a saddle and its ends in our DFT code, with the learned potential PET-MAD choosing the steps (76 atoms): 470 s on 16 vCPUs (AMD EPYC).", "rev-vdW-DF2 relaxation of a slab in our DFT code (72 atoms): 23 s on 16 vCPUs (AMD EPYC).", "rev-vdW-DF2 single point on a slab in our DFT code, with a search for lower electronic states, 3 runs (72 to 76 atoms): 21 to 500 s each on 16 vCPUs (AMD EPYC, Intel Xeon).", "r²SCAN+rVV10 single point on a slab in our DFT code, with a search for lower electronic states, 2 runs (72 to 76 atoms): 89 to 125 s each on 16 vCPUs (AMD EPYC).", "optB88-vdW single point on a slab in our DFT code, with a search for lower electronic states, 2 runs (72 to 76 atoms): 32 to 44 s each on 16 vCPUs (AMD EPYC).", "RPBE single point on a slab in our DFT code, with a search for lower electronic states, 2 runs (72 to 76 atoms): 26 to 30 s each on 16 vCPUs (AMD EPYC).", "searches for saddles and their ends with a learned potential, and not DFT (76 atoms): 21 s on one shared H100.", "rev-vdW-DF2 force constants of an adsorbate by finite differences in our DFT code (76 atoms): 314 s on 16 vCPUs (AMD EPYC)."]}